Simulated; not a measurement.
{"formula": "RbMnBeAs2", "space_group": "I-4m2", "property": "magnetic ground state among collinear orders", "method": {"name": "r²SCAN", "program": "dft", "known_error": "On metals of V to Ni other than oxides and halides in our tests, it told rightly whether a magnet has a net moment or is an antiferromagnet in 82 of 96, made strong magnets' net moments 14% too large on average, and gave moments to 13 of 22 that have no magnetic order. Its competing phases and elements may have used any of our builds. Put on one zero, their energies agreed within 0.13 meV per atom in nine of ten, but about one magnetic run in fifty ended in another state."}, "notes": ["The moments are spins alone, and a site's is that within a sphere whose radius is about 0.4 of its atom's shortest bond.", "The polarisation is averaged over about 0.1 eV.", "r²SCAN can give a metal moments that are too large, or that the real one lacks, and can choose the wrong order."], "caution": "Some of these results are doubtful; see the notes after them.", "values": {"magnetic_order": "ferromagnetic", "kind_of_order_is_decided_in_this_method": true, "net_moment_μB_per_formula_unit": 4.0, "magnetisation_T": 0.41, "site_moments_μB": {"Mn": 3.7, "As": -0.07}, "spin_polarisation_at_fermi_level_percent": 100, "whole_band_gap_of_the_insulating_spin_eV": 1.49, "list_of_orders": [{"order": "parallel spins", "energy_meV_per_magnetic_atom": 0}, {"order": "spins opposed in none of the Mn–Mn pairs at 3.99 Å and half at 7.74 Å", "energy_meV_per_magnetic_atom": 12.8}, {"order": "spins opposed in none of the Mn–Mn pairs at 3.99 Å and all at 7.74 Å", "energy_meV_per_magnetic_atom": 34}, {"order": "spins opposed in half of the Mn–Mn pairs at 3.99 Å and half at 7.74 Å", "energy_meV_per_magnetic_atom": 90}, {"order": "spins opposed in all of the Mn–Mn pairs at 3.99 Å and half at 7.74 Å", "energy_meV_per_magnetic_atom": 206}]}, "structure": {"cell": {"a": 3.991, "c": 14.412}, "sites": [["Rb", "2a", 0, 0, 0], ["Mn", "2c", 0, 0.5, 0.25], ["Be", "2d", 0, 0.5, 0.75], ["As", "4e", 0, 0, 0.3459]], "relaxed_in": "r²SCAN", "starting_structure": "a calculated one from the Open Quantum Materials Database"}, "ground_state": {"method": "r²SCAN", "program": "dft", "energy_above_hull_meV_per_atom": 28}, "notes_on_the_results": {"notes": ["By their coarse meshes of k-points, the list's energies can be several meV off.", "This is the lowest state found from five collinear starts. The list's distances and energies, per Mn, are from rougher runs with fewer k-points, on the structure relaxed from parallel spins. With the full k-points, and relaxed only where that promised a gain, the best other state of short period (spins opposed in none of the pairs at 3.99 Å and all at 7.74 Å) lies 34 meV per Mn higher. An order that turns over less often, as with two layers up and two down, or unevenly, as with one spin in four, lies closer to parallel spins, at +11.9 meV per Mn with the full k-points, but isn't counted as the best other state.", "It is a half-metal, with its gap in the minority spin."]}}